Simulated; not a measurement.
{"formula": "Yb2FeSbO7", "space_group": "Imma", "property": "orbital make-up of the electronic states", "method": {"name": "r²SCAN+U (U = 2.5 eV on Fe), with Löwdin's projections of the states", "program": "our DFT code", "known_error": "In our tests on eleven compounds of Cr to Ni, VASP's U, which acts on other orbitals than our DFT code's, gave the d states 1 to 9 points more of the valence edge, in one made the lowest empty state another band's, and moved the d states' centre up by up to 0.4 eV and the anion's p down by up to 0.6 in the five where those were compared, while another choice of orbitals often changes a share by 10 to 60% of itself."}, "notes": ["Our DFT code projects the states on free atoms' orbitals, made orthogonal by Löwdin's method, and our own script averages over energy, so counts and shares are approximate.", "A shell's centre is the mean energy of the middle 80% of its filled states, over all its element's atoms, and its marks are the means around their 10% and 90% points. Its count includes its share of the bonds, so a formally empty shell has one too.", "What a shell has below the lowest energy that is counted, as in the 2s bands of N, O and F, is left out, so its count can be short.", "Energies are from the valence-band top, and states are counted down to −12 eV, or −17 for Sb 5s. A shell may have gaps between its marks, so its centre is a mean and needn't be a level. Weight in a distant band can pull a mark far out, and the centre too.", "The U lowers the filled states of the shell that it acts on and raises the empty ones, so these figures depend on its size.", "The shares of the highest filled and the lowest empty state are means over any states that are degenerate with them. Those within 0.3 eV can differ, since a flatter band nearby can outweigh that state.", "The rest of the states lies in shells that aren't named, such as most elements' outer s, or in no orbital, as between the atoms. Most metals' empty p shells aren't projected on, so their neighbours' counts and shares take in part of that weight.", "The d shell of Yb is wide enough to take in part of the neighbours' states, so its weight in the filled states can be too high.", "These states are calculated without spin–orbit coupling, which would split Sb 5p and Yb 4f, and could mix or swap the make-up of the band edges.", "The remaining notes are on the crystal's structure and ground state.", "r²SCAN binds trivalent Yb too weakly, by about 0.6 eV for each Yb atom beyond its usual error, and divalent YbCl₂ by 0.4, in our tests against measurement. It also puts Yb's filled 4f levels too high, which narrows the gap of a compound of divalent Yb or closes it.", "The ground state's two gaps alone don't show whether spin–orbit coupling has inverted the bands.", "Beside the open 4f shell of trivalent Ce, Eu or Yb, the gap in r²SCAN+U usually opens at the 4f levels, and was 4 to 8 times too narrow in our tests on five oxides.", "r²SCAN+U can choose the wrong magnetic order, or give one to a crystal that really has none."], "caution": "The crystal's structure or ground state is in some doubt; see the notes after the results.", "values": {"filled_shells": {"Yb 5d": {"electrons_per_atom": 1.1, "centre_eV": -3.7, "lower_mark_eV": -5.7, "upper_mark_eV": -1.8}, "Yb 4f": {"electrons_per_atom": 13.1, "centre_eV": -1.87, "lower_mark_eV": -2.9, "upper_mark_eV": -0.9}, "Fe 3d": {"electrons_per_atom": 5.6, "centre_eV": -5.81, "lower_mark_eV": -7.0, "upper_mark_eV": -2.0}, "Sb 5s": {"electrons_per_atom": 0.7, "centre_eV": -8.78, "lower_mark_eV": -9.7, "upper_mark_eV": -5.0}, "Sb 5p": {"electrons_per_atom": 1.1, "centre_eV": -5.65, "lower_mark_eV": -7.4, "upper_mark_eV": -3.2}, "O 2p": {"electrons_per_atom": 5.0, "centre_eV": -3.22, "lower_mark_eV": -6.0, "upper_mark_eV": -1.2}}, "shares_within_0.3_eV_of_the_valence_band_top_percent": {"O 2p": 69, "Fe 3d": 17, "Yb 4f": 7, "Yb 5d": 2, "the rest": 4}, "shares_within_0.3_eV_of_the_conduction_band_bottom_percent": {"Yb 4f": 88, "O 2p": 10, "the rest": 1}, "shares_of_the_highest_filled_state_percent": {"O 2p": 69, "Fe 3d": 15, "Yb 4f": 11, "Yb 5d": 2, "the rest": 4}, "shares_of_the_lowest_empty_state_percent": {"Yb 4f": 94, "O 2p": 3, "Sb 5p": 1, "the rest": 1}, "other_spins_edge_below_the_valence_band_top_eV": 0.02, "other_spins_edge_above_the_conduction_band_bottom_eV": 2.28, "top_and_bottom_have_opposite_spins": false}, "structure": {"cell": {"a": 7.118, "b": 7.264, "c": 10.134}, "sites": [["Yb", "4a", 0, 0, 0], ["Yb", "4c", 0.25, 0.25, 0.25], ["Fe", "4d", 0.25, 0.25, 0.75], ["Sb", "4b", 0, 0, 0.5], ["O", "4e", 0, 0.25, 0.1271], ["O", "4e", 0, 0.25, 0.4203], ["O", "4e", 0, 0.25, 0.8396], ["O", "16j", 0.2058, 0.0347, 0.626]], "relaxed_in": "r²SCAN+U (U = 2.5 eV on Fe)", "starting_structure": "a calculated one from the Alexandria database"}, "ground_state": {"method": "r²SCAN+U", "program": "our DFT code", "energy_above_hull_meV_per_atom": 1, "magnetic_order": "ferrimagnetic", "kind_of_order_is_decided_in_this_method": false}, "notes_on_the_results": {"notes": ["The remaining notes are on the crystal's structure and ground state.", "The magnetic order is undecided, since the lowest states are too close to rank with confidence.", "The electrons with a U may settle in several states, and this is the lowest that a search found in this cell."]}, "run_times": {"this_property": ["Our DFT code, r²SCAN+U single point with density of states, with its SCF unconverged (22 atoms, 6×6×6 k-mesh, 10×10×10 k-mesh for the density of states, spin-polarised): 6.3 min on 16 vCPUs (Intel Xeon).", "Our DFT code, r²SCAN+U single point with density of states (22 atoms, 6×6×6 k-mesh, 10×10×10 k-mesh for the density of states, spin-polarised): 9.7 min on 32 vCPUs (Intel Xeon).", "Our DFT code, r²SCAN+U single point with density of states (22 atoms, 9×9×9 k-mesh, 10×10×10 k-mesh for the density of states, spin-polarised): 28 min on 16 vCPUs (Intel Xeon).", "Together these used 14 vCPU-hours."]}}